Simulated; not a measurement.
{"formula": "AgCoSe2", "space_group": "P2_1/m", "property": "electric field gradients and quadrupole couplings", "method": {"name": "r²SCAN", "program": "dft", "known_error": "These runs use's own PAW data, which differ from the ground state's."}, "notes": ["The gradients are for atoms at rest. Vzz is the tensor's principal value of largest size. A coupling is the size of eQVzz/h, for the isotope's tabulated quadrupole moment Q (Stone, IAEA, INDC(NDS)-0833, 2021). A site's number counts its element's sites in the structure's order.", "The remaining notes are on the crystal's structure and ground state.", "r²SCAN puts Cu's and Ag's filled d levels too high, so such a compound's gap is typically 0.6 to 1.1 eV too narrow, and can close."], "caution": "Some of these results are doubtful; see the notes after them.", "values": {"sites": {"Ag": {"Vzz_1e21_V_per_m2": -18.0, "asymmetry": 0.04}, "Co": {"Vzz_1e21_V_per_m2": 3.63, "asymmetry": 0.04, "Vzz_axis": "at 58° to its shortest bond (to Se)", "isotope": "59Co", "quadrupole_coupling_size_MHz": 36.9, "highest_NQR_line_MHz": 7.9}, "Se1": {"Vzz_1e21_V_per_m2": 7.43, "asymmetry": 0.17}, "Se2": {"Vzz_1e21_V_per_m2": 7.24, "asymmetry": 0.11}}}, "structure": {"cell": {"a": 6.129, "b": 3.531, "c": 7.7, "beta": 105.29}, "sites": [["Ag", "2e", 0.2092, 0.25, 0.0014], ["Co", "2e", 0.7505, 0.25, 0.4968], ["Se", "2e", 0.1343, 0.25, 0.6649], ["Se", "2e", 0.3594, 0.25, 0.3377]], "relaxed_in": "r²SCAN", "starting_structure": "a calculated one from the Alexandria database"}, "ground_state": {"method": "r²SCAN", "program": "dft", "energy_above_hull_meV_per_atom": 14, "magnetic_order": "none"}, "notes_on_the_results": {"notes": ["By Löwdin's projections in the DFT code, Co's d orbitals hold 7.81 electrons, and dxy + dx²−y² − (dxz + dyz)/2 − dz² is +0.06, with z along the axis of Vzz. These counts move charge from anions to cations, so they compare only between sites with like neighbours, and to about 0.03 electron. A positive imbalance makes Vzz more positive, but uneven p orbitals, which aren't counted, often outweigh it.", "At Ag, Se1 and Se2, a coarser mesh of k-points may change the gradient by up to a quarter, or by 0.04 × 10²¹ V/m² where it is small."]}, "run_times": {"this_property": ["r²SCAN single point with electric field gradients (8 atoms, 2,464 k-points): 54 s on 16 vCPUs (Intel Xeon).", "r²SCAN single point with electric field gradients on a coarser k-mesh as a check (8 atoms, 1,134 k-points): 3.3 min on 4 vCPUs (Intel Xeon).", "r²SCAN single point (8 atoms, 240 k-points): 49 s on 4 vCPUs (Intel Xeon).", "Together these used 31 vCPU-minutes."]}}